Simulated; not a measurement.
{"series": "Ions by the loss of OH from Ge(OH)X3, in the gas", "what_changes": "the ligand X", "about": "These values are gathered from the members' own records, and the series may have further members that aren't given here. A pair of members is compared in the methods that have both. The methods disagree on it if two put it in opposite orders, each by more than any stated margin, and it's otherwise too close to tell if one is within that margin. Signs are counted likewise. A percentage is null where the mean size is within the margin. Agreement between methods doesn't show that they're right.", "quantities": [{"quantity": "the threshold at 0 K of dissociative attachment, with the electron on what is lost, in eV", "methods_and_checks": ["A threshold is the least energy that an electron has to bring for the parts at rest, with no barrier or resonance calculated, and a negative one means that the step gives out energy. Single points in PySCF, in a triple-zeta basis with diffuse functions (quadruple zeta for CCSD(T)), on ωB97X-D3(BJ) structures, with a shared spin–orbit shift and, unless the value is vertical, zero-point energy. A member may never have been made. Each ion has the lowest form that any start reached. Other isomers weren't searched for, and may lie lower. Thresholds of attachment aren't checked against measurements."], "members": [{"member": "e⁻ + GeH3(OH) → GeH3 + OH⁻ (X = H)", "ωB97M-V": 2.49, "PBE0-D3(BJ)": 2.51, "r²SCAN-D4": 2.45, "B2GP-PLYP-D3(BJ)": 2.51, "CCSD(T)": 2.5}, {"member": "e⁻ + GeMe3(OH) → GeMe3 + OH⁻ (X = Me)", "ωB97M-V": 2.84, "PBE0-D3(BJ)": 2.82, "r²SCAN-D4": 2.78, "B2GP-PLYP-D3(BJ)": 2.83, "CCSD(T)": 2.86}, {"member": "e⁻ + GeF3(OH) → GeF3 + OH⁻ (X = F)", "ωB97M-V": 2.63, "PBE0-D3(BJ)": 2.66, "r²SCAN-D4": 2.6, "B2GP-PLYP-D3(BJ)": 2.69, "CCSD(T)": 2.79}, {"member": "e⁻ + GeCl3(OH) → GeCl3 + OH⁻ (X = Cl)", "ωB97M-V": 2.41, "PBE0-D3(BJ)": 2.39, "r²SCAN-D4": 2.34, "B2GP-PLYP-D3(BJ)": 2.41, "CCSD(T)": 2.5}], "agreement": {"margin": 0.05, "all methods": {"on_each_member's_sign": {"agree": 4, "disagree": 0}, "on_each_pair's_order": {"agree": 5, "disagree": 0, "too_close_to_tell": 1}}, "PBE0-D3(BJ) against ωB97M-V": {"on_each_member's_sign": {"agree": 4, "disagree": 0}, "on_each_pair's_order": {"agree": 6, "disagree": 0}, "mean_difference": 0.0025, "mean_absolute_difference_as_percent_of_the_mean_size": 0.9, "mean_absolute_difference_in_changes_between_members_as_percent_of_their_mean_size": 13.3}, "r²SCAN-D4 against ωB97M-V": {"on_each_member's_sign": {"agree": 4, "disagree": 0}, "on_each_pair's_order": {"agree": 6, "disagree": 0}, "mean_difference": -0.05, "mean_absolute_difference_as_percent_of_the_mean_size": 1.9, "mean_absolute_difference_in_changes_between_members_as_percent_of_their_mean_size": 9.8}, "B2GP-PLYP-D3(BJ) against ωB97M-V": {"on_each_member's_sign": {"agree": 4, "disagree": 0}, "on_each_pair's_order": {"agree": 6, "disagree": 0}, "mean_difference": 0.0175, "mean_absolute_difference_as_percent_of_the_mean_size": 0.9, "mean_absolute_difference_in_changes_between_members_as_percent_of_their_mean_size": 16.1}, "CCSD(T) against ωB97M-V": {"on_each_member's_sign": {"agree": 4, "disagree": 0}, "on_each_pair's_order": {"agree": 5, "disagree": 0, "too_close_to_tell": 1}, "mean_difference": 0.07, "mean_absolute_difference_as_percent_of_the_mean_size": 2.7, "mean_absolute_difference_in_changes_between_members_as_percent_of_their_mean_size": 36.4}}}, {"quantity": "the threshold at 0 K of dissociative ionisation, in eV", "methods_and_checks": ["A threshold is the least energy that an electron has to bring for the parts at rest, with no barrier or resonance calculated, and a negative one means that the step gives out energy. Single points in PySCF, in a triple-zeta basis with diffuse functions (quadruple zeta for CCSD(T)), on ωB97X-D3(BJ) structures, with a shared spin–orbit shift and, unless the value is vertical, zero-point energy. A member may never have been made. Each ion has the lowest form that any start reached. Other isomers weren't searched for, and may lie lower. The check that follows covers only the members that are marked as within it. On 16 measured thresholds of dissociative ionisation (of halomethanes, three hydrides and three carbonyls), ωB97M-V is off by a mean of 0.25 eV (2.1%), which passes the limit of 3% that was set beforehand, as do its trends."], "members": [{"member": "e⁻ + GeH3(OH) → GeH3⁺ + OH + 2 e⁻ (X = H)", "ωB97M-V": 12.09, "PBE0-D3(BJ)": 12.1, "r²SCAN-D4": 12.22, "B2GP-PLYP-D3(BJ)": 12.14, "CCSD(T)": 12.25}, {"member": "e⁻ + GeMe3(OH) → GeMe3⁺ + OH + 2 e⁻ (X = Me)", "ωB97M-V": 10.78, "PBE0-D3(BJ)": 10.67, "r²SCAN-D4": 10.76, "B2GP-PLYP-D3(BJ)": 10.82, "CCSD(T)": 10.97}, {"member": "e⁻ + GeF3(OH) → GeF3⁺ + OH + 2 e⁻ (X = F)", "ωB97M-V": 14.46, "PBE0-D3(BJ)": 14.39, "r²SCAN-D4": 14.42, "B2GP-PLYP-D3(BJ)": 14.5, "CCSD(T)": 14.59}, {"member": "e⁻ + GeCl3(OH) → GeCl3⁺ + OH + 2 e⁻ (X = Cl)", "ωB97M-V": 12.6, "PBE0-D3(BJ)": 12.5, "r²SCAN-D4": 12.55, "B2GP-PLYP-D3(BJ)": 12.61, "CCSD(T)": 12.72}], "agreement": {"margin": 0.05, "all methods": {"on_each_member's_sign": {"agree": 4, "disagree": 0}, "on_each_pair's_order": {"agree": 6, "disagree": 0}}, "PBE0-D3(BJ) against ωB97M-V": {"on_each_member's_sign": {"agree": 4, "disagree": 0}, "on_each_pair's_order": {"agree": 6, "disagree": 0}, "mean_difference": -0.0675, "mean_absolute_difference_as_percent_of_the_mean_size": 0.6, "mean_absolute_difference_in_changes_between_members_as_percent_of_their_mean_size": 3.4}, "r²SCAN-D4 against ωB97M-V": {"on_each_member's_sign": {"agree": 4, "disagree": 0}, "on_each_pair's_order": {"agree": 6, "disagree": 0}, "mean_difference": 0.005, "mean_absolute_difference_as_percent_of_the_mean_size": 0.5, "mean_absolute_difference_in_changes_between_members_as_percent_of_their_mean_size": 4.8}, "B2GP-PLYP-D3(BJ) against ωB97M-V": {"on_each_member's_sign": {"agree": 4, "disagree": 0}, "on_each_pair's_order": {"agree": 6, "disagree": 0}, "mean_difference": 0.035, "mean_absolute_difference_as_percent_of_the_mean_size": 0.3, "mean_absolute_difference_in_changes_between_members_as_percent_of_their_mean_size": 1.0}, "CCSD(T) against ωB97M-V": {"on_each_member's_sign": {"agree": 4, "disagree": 0}, "on_each_pair's_order": {"agree": 6, "disagree": 0}, "mean_difference": 0.15, "mean_absolute_difference_as_percent_of_the_mean_size": 1.2, "mean_absolute_difference_in_changes_between_members_as_percent_of_their_mean_size": 2.1}}}, {"quantity": "the threshold at 0 K of dissociative attachment, with the electron on what remains, in eV", "methods_and_checks": ["A threshold is the least energy that an electron has to bring for the parts at rest, with no barrier or resonance calculated, and a negative one means that the step gives out energy. Single points in PySCF, in a triple-zeta basis with diffuse functions (quadruple zeta for CCSD(T)), on ωB97X-D3(BJ) structures, with a shared spin–orbit shift and, unless the value is vertical, zero-point energy. A member may never have been made. Each ion has the lowest form that any start reached. Other isomers weren't searched for, and may lie lower. Thresholds of attachment aren't checked against measurements."], "members": [{"member": "e⁻ + GeH3(OH) → GeH3⁻ + OH (X = H)", "ωB97M-V": 2.56, "PBE0-D3(BJ)": 2.51, "r²SCAN-D4": 2.48, "B2GP-PLYP-D3(BJ)": 2.72, "CCSD(T)": 2.66}, {"member": "e⁻ + GeMe3(OH) → GeMe3⁻ + OH (X = Me)", "ωB97M-V": 3.33, "PBE0-D3(BJ)": 3.3, "r²SCAN-D4": 3.27, "B2GP-PLYP-D3(BJ)": 3.4, "CCSD(T)": 3.38}, {"member": "e⁻ + GeF3(OH) → GeF3⁻ + OH (X = F)", "ωB97M-V": 0.53, "PBE0-D3(BJ)": 0.58, "r²SCAN-D4": 0.6, "B2GP-PLYP-D3(BJ)": 0.69, "CCSD(T)": 0.8}, {"member": "e⁻ + GeCl3(OH) → GeCl3⁻ + OH (X = Cl)", "ωB97M-V": 0.24, "PBE0-D3(BJ)": 0.23, "r²SCAN-D4": 0.24, "B2GP-PLYP-D3(BJ)": 0.34, "CCSD(T)": 0.43}], "agreement": {"margin": 0.05, "all methods": {"on_each_member's_sign": {"agree": 4, "disagree": 0}, "on_each_pair's_order": {"agree": 6, "disagree": 0}}, "PBE0-D3(BJ) against ωB97M-V": {"on_each_member's_sign": {"agree": 4, "disagree": 0}, "on_each_pair's_order": {"agree": 6, "disagree": 0}, "mean_difference": -0.01, "mean_absolute_difference_as_percent_of_the_mean_size": 2.1, "mean_absolute_difference_in_changes_between_members_as_percent_of_their_mean_size": 2.8}, "r²SCAN-D4 against ωB97M-V": {"on_each_member's_sign": {"agree": 4, "disagree": 0}, "on_each_pair's_order": {"agree": 6, "disagree": 0}, "mean_difference": -0.0175, "mean_absolute_difference_as_percent_of_the_mean_size": 3.2, "mean_absolute_difference_in_changes_between_members_as_percent_of_their_mean_size": 4.5}, "B2GP-PLYP-D3(BJ) against ωB97M-V": {"on_each_member's_sign": {"agree": 4, "disagree": 0}, "on_each_pair's_order": {"agree": 6, "disagree": 0}, "mean_difference": 0.122, "mean_absolute_difference_as_percent_of_the_mean_size": 7.4, "mean_absolute_difference_in_changes_between_members_as_percent_of_their_mean_size": 2.9}, "CCSD(T) against ωB97M-V": {"on_each_member's_sign": {"agree": 4, "disagree": 0}, "on_each_pair's_order": {"agree": 6, "disagree": 0}, "mean_difference": 0.152, "mean_absolute_difference_as_percent_of_the_mean_size": 9.2, "mean_absolute_difference_in_changes_between_members_as_percent_of_their_mean_size": 6.6}}}]}